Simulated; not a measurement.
{"formula": "BaCrSeO6", "space_group": "C2", "property": "Bader charges", "method": {"name": "r²SCAN, with Bader's analysis of the density", "program": "our DFT code", "known_error": "In our tests on over 100 crystals, our DFT code's and VASP's mean charges of an element differed by 0.01 e in the median, and by about 0.3 e at most, in perchlorates, where our DFT code's match a calculation with all the electrons."}, "notes": ["Sites are numbered by element in the order of the structure's list, and are given only where an element's atoms differ by 0.05 e or more.", "A Bader charge is not an oxidation state: in a salt it's usually smaller, and in an alloy it also counts how the atoms share the space.", "Our own script averages the atoms' charges, and gives any maximum of the density on a bond between two like atoms of a non-metal or metalloid to those atoms.", "The remaining notes are on the crystal's structure and ground state.", "r²SCAN can choose the wrong magnetic order, or give one to a crystal that really has none."], "caution": "The crystal's structure or ground state is in some doubt; see the notes after the results.", "structure": {"cell": {"a": 5.05, "b": 8.49, "c": 5.776, "beta": 91.51}, "sites": [["Ba", "2a", 0, 0, 0], ["Cr", "2b", 0, 0.6727, 0.5], ["Se", "2b", 0, 0.3296, 0.5], ["O", "4c", 0.1106, 0.4887, 0.68], ["O", "4c", 0.183, 0.1935, 0.6797], ["O", "4c", 0.2078, 0.8007, 0.6839]], "relaxed_in": "r²SCAN", "starting_structure": "a calculated one from the Alexandria database"}, "values": {"mean_charges_e": {"Ba": 1.71, "Cr": 2.06, "Se": 2.86, "O": -1.1}, "charges_of_unlike_sites_e": {"O1": -1.12, "O2": -1.12, "O3": -1.07}, "mean_basin_volumes_Å3": {"Ba": 25.5, "Cr": 6.9, "Se": 6.5, "O": 14.1}}, "ground_state": {"method": "r²SCAN", "program": "our DFT code", "energy_above_hull_meV_per_atom": 149, "magnetic_order": "antiferromagnetic"}, "notes_on_the_results": {"notes": ["The remaining notes are on the crystal's structure and ground state.", "Without a U, the gap in r²SCAN of a compound with moments on an open d shell can be several times too narrow."]}, "run_times": {"this_property": ["Our DFT code, r²SCAN single point with Bader charges (18 atoms, 192 k-points, spin-polarised): 69 s on 16 vCPUs (AMD EPYC)."]}}